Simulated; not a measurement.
{"formula": "AgTa4S8", "space_group": "P6_3/mmc", "property": "electric field gradients and quadrupole couplings", "method": {"name": "r²SCAN", "program": "dft", "known_error": "In our tests on 74 crystals, 83 quadrupole couplings of various elements lay typically 10% from the measured ones, and within 25% four times in five, though small ones can be far off."}, "notes": ["The gradients are for atoms at rest. Vzz is the tensor's principal value of largest size. A coupling is the size of eQVzz/h, for the isotope's tabulated quadrupole moment Q (Stone, IAEA, INDC(NDS)-0833, 2021). A site's number counts its element's sites in the structure's order.", "Spin–orbit coupling is left out, which can move the gradients at and beside Ta. In our tests it moved some heavy elements' by next to nothing, and Bi's in Bi₂Se₃ by over half."], "caution": "Some of these results are doubtful; see the notes after them.", "values": {"sites": {"Ag": {"Vzz_1e21_V_per_m2": -1.4, "asymmetry": 0.0}, "Ta1": {"Vzz_1e21_V_per_m2": -2.16, "asymmetry": 0.0, "isotope": "181Ta", "quadrupole_coupling_size_MHz": 166, "highest_NQR_line_MHz": 35.5}, "Ta2": {"Vzz_1e21_V_per_m2": -12.5, "asymmetry": 0.67, "isotope": "181Ta", "quadrupole_coupling_size_MHz": 957, "highest_NQR_line_MHz": 195}, "S1": {"Vzz_1e21_V_per_m2": -1.49, "asymmetry": 0.0, "Vzz_axis": "along c", "isotope": "33S", "quadrupole_coupling_size_MHz": 2.51, "highest_NQR_line_MHz": 1.25}, "S2": {"Vzz_1e21_V_per_m2": -3.77, "asymmetry": 0.73, "Vzz_axis": "at 60° to its shortest bond (to Ta)", "isotope": "33S", "quadrupole_coupling_size_MHz": 6.33, "highest_NQR_line_MHz": 3.43}}}, "structure": {"cell": {"a": 6.705, "c": 13.33}, "sites": [["Ag", "2a", 0, 0, 0], ["Ta", "2b", 0, 0, 0.25], ["Ta", "6h", 0.4921, 0.9842, 0.25], ["S", "4f", "1/3", "2/3", 0.1287], ["S", "12k", 0.1701, 0.3402, 0.6359]], "relaxed_in": "r²SCAN", "starting_structure": "a guess, made by putting other elements into another crystal's structure, and relaxing or resizing it with learned potentials"}, "ground_state": {"method": "r²SCAN", "program": "dft", "energy_above_hull_meV_per_atom": 0, "magnetic_order": "none"}, "notes_on_the_results": {"notes": ["By Löwdin's projections, S1's p orbital along the axis of Vzz holds 1.53 electrons, and the two across it 1.46 each on average; S2's p orbital along the axis of Vzz holds 1.58 electrons, and the two across it 1.48 each on average. These counts move charge from anions to cations, so they compare only between sites with like neighbours, and to about 0.03 electron. In our tests an imbalance of under 0.2 electron followed the gradient poorly.", "At Ag, Ta1 and Ta2, a coarser mesh of k-points may change the gradient by up to a quarter, or by 0.04 × 10²¹ V/m² where it is small."]}, "run_times": {"this_property": ["r²SCAN single point with electric field gradients, 2 runs (26 atoms): 10 s (144 k-points) and 13 s (256 k-points) on 16 vCPUs (AMD EPYC).", "r²SCAN single point (26 atoms, 256 k-points): 20 s on 16 vCPUs (AMD EPYC).", "Together these used 11 vCPU-minutes."]}}